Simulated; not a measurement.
{"formula": "CaTa2O6", "space_group": "Pm-3", "property": "infrared spectrum", "method": {"name": "r²SCAN, from the harmonic vibrations at Γ and the Born charges", "program": "dft", "known_error": "In our tests of r²SCAN on 200 measured infrared and Raman lines of 41 crystals, half of the frequencies were within 1.6% and nine in ten within 7%, soft ones worst, but no intensity was compared with a measurement."}, "notes": ["By symmetry, the optical modes are 5Ag + 5Eg + 11Tg, seen in Raman spectra alone; 16Tu, seen in infrared spectra alone; and 3Au + 3Eu, seen in neither.", "The values leave out spin–orbit coupling.", "The remaining notes are on the crystal's structure and ground state.", "A real form can lie above another if it is made at high pressure or temperature. DFT can also misrank two forms, as r²SCAN puts rutile above anatase, and hcp Co above bcc.", "The gap in r²SCAN is typically 20 to 30% too narrow, by our tests.", "With spin–orbit coupling a gap in r²SCAN is usually too narrow, so it needn't be nearer the real one than the gap without."], "caution": "The crystal's structure or ground state is in some doubt; see the notes after the results.", "values": {"infrared_active_lines": 16, "strongest_line_cm-1": null, "as_calculated_for_the_unstable_structure": {"strongest_line_cm-1": 572, "its_intensity_km_per_mol": 6627, "total_intensity_km_per_mol": 18592, "highest_polar_longitudinal_frequency_cm-1": 889, "lines": [{"frequency_cm-1": -87, "symmetry": "Tu", "relative_intensity": 57, "raman_active": false, "kinetic_energy": "Ca 52%, O 40%"}, {"frequency_cm-1": -77, "symmetry": "Tu", "relative_intensity": 18, "raman_active": false, "kinetic_energy": "O 57%, Ca 40%"}, {"frequency_cm-1": 113, "symmetry": "Tu", "relative_intensity": 9, "raman_active": false, "kinetic_energy": "Ca 50%, O 32%, Ta 18%"}, {"frequency_cm-1": 134, "symmetry": "Tu", "relative_intensity": 60, "raman_active": false, "kinetic_energy": "Ca 41%, O 40%, Ta 19%"}, {"frequency_cm-1": 183, "symmetry": "Tu", "relative_intensity": 14, "raman_active": false, "kinetic_energy": "Ca 49%, O 29%, Ta 22%"}, {"frequency_cm-1": 265, "symmetry": "Tu", "relative_intensity": 13, "raman_active": false, "kinetic_energy": "Ca 41%, O 33%, Ta 26%"}, {"frequency_cm-1": 340, "symmetry": "Tu", "relative_intensity": 5, "raman_active": false, "kinetic_energy": "O 82%"}, {"frequency_cm-1": 444, "symmetry": "Tu", "relative_intensity": 2, "raman_active": false, "kinetic_energy": "O 99%"}, {"frequency_cm-1": 572, "symmetry": "Tu", "relative_intensity": 100, "raman_active": false, "kinetic_energy": "O 100%", "motion": "stretches Ta–O"}, {"frequency_cm-1": 963, "symmetry": "Au", "relative_intensity": null, "raman_active": false, "kinetic_energy": "O 100%", "motion": "stretches Ta–O"}], "all_absorbing_lines_cm-1": [-87, -77, 113, 134, 157, 183, 223, 265, 289, 324, 340, 376, 381, 444, 572, 887], "their_relative_intensities": [57, 18, 9, 60, 0, 14, 0, 13, 0, 1, 5, 1, 1, 2, 100, 0]}}, "structure": {"cell": {"a": 7.781}, "sites": [["Ca", "1a", 0, 0, 0], ["Ca", "3c", 0, 0.5, 0.5], ["Ta", "8i", 0.2508, 0.2508, 0.2508], ["O", "12j", 0, 0.2227, 0.2747], ["O", "12k", 0.5, 0.2896, 0.2173]], "relaxed_in": "r²SCAN", "starting_structure": "a calculated one from the Materials Project"}, "ground_state": {"method": "r²SCAN", "program": "dft", "energy_above_hull_meV_per_atom": 87, "magnetic_order": "none"}, "notes_on_the_results": {"notes": ["No line or strength counts as a value, since the structure is unstable.", "The Born charges, as means over directions and each element's atoms, are 2.52 for Ca, 8.21 for Ta and −3.16 for O.", "An imaginary frequency means that in r²SCAN the crystal would distort along that vibration. Moving the atoms along the vibration at 87i cm⁻¹ would lower the space group to Pmm2 or R3, or further, depending on how its components are combined.", "The lines are at their harmonic, transverse frequencies, and a negative one is imaginary. Stability away from Γ wasn't calculated. Only some are described one by one, mostly the strongest. Intensities are areas, averaged over directions and for a mole of the formula as it's written. A relative one has the largest as 100, and is null where symmetry forbids the line. Only the main shares of the kinetic energy are given. A line with no motion named may still stretch bonds.", "The remaining notes are on the crystal's structure and ground state.", "The crystal lies 87 meV per atom above another structure of this formula, a measured one (COD 9012587) in space group Pnma.", "The ground state's band edges weren't searched for again with spin–orbit coupling, so its gap with that may be too wide."]}, "run_times": {"this_property": ["r²SCAN DFPT Γ-point phonons, permittivity and Born charges with their ground state (36 atoms, 32 k-points, 144-point k-mesh for the field's response in a reduced basis): 3.9 min on one H100 GPU."]}}